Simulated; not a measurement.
{"formula": "Cs2HgSn3Se8", "space_group": "P2_12_12_1", "property": "the band gap in LAK, TASK, mTASK or HLE17, semilocal stand-ins for a hybrid", "method": {"name": "a meta-GGA made for gaps, starting from the crystal as relaxed in r²SCAN+rVV10", "program": "VASP 6.6.1", "settings": {"functional": "LAK"}, "run_in": "LAK", "in_general": "Each meta-GGA is self-consistent on the ground state's structure and magnetic order, without spin–orbit coupling. Against measured gaps, our mean signed errors for s–p semiconductors and for insulators over 4.5 eV were: TASK +0.1 and −0.5 eV, mTASK +0.4 and +0.5, LAK −0.2 and −2.4, HLE17 −0.3 and −1.7, and r²SCAN −0.6 and −2.5. All were low for oxides with empty d shells, and TASK averaged −0.7 in oxides and fluorides. VASP gives the levels, and our own scripts find the band edges. Any check in GPAW calls Libxc through a wrapper of our own for LAK and HLE17, and makes some of its PAW files afresh."}, "values": {"band_gap_in_LAK_in_eV": 1.67, "excess_of_the_least_direct_gap_over_the_band_gap_in_LAK_in_eV": 0}, "structure": {"cell": {"a": 7.962, "b": 12.639, "c": 18.569}, "sites": [["Cs", "4a", 0.2394, 0.1851, 0.1577], ["Cs", "4a", 0.2493, 0.119, 0.5487], ["Hg", "4a", 0.016, 0.9972, 0.3464], ["Sn", "4a", 0.0091, 0.4787, 0.6537], ["Sn", "4a", 0.2329, 0.4245, 0.9843], ["Sn", "4a", 0.2396, 0.4425, 0.3237], ["Se", "4a", 0.0068, 0.117, 0.9494], ["Se", "4a", 0.0144, 0.1077, 0.7379], ["Se", "4a", 0.0263, 0.8744, 0.2286], ["Se", "4a", 0.0357, 0.8666, 0.4594], ["Se", "4a", 0.2359, 0.6347, 0.1593], ["Se", "4a", 0.2347, 0.6236, 0.955], ["Se", "4a", 0.2393, 0.8584, 0.8509], ["Se", "4a", 0.2428, 0.6419, 0.354]], "relaxed_in": "r²SCAN+rVV10", "starting_structure": "a measured one from the Crystallography Open Database"}, "notes_on_the_results": {"notes": ["Band gap in LAK, by VASP, on the structure that r²SCAN+rVV10 gave: 1.67 eV, direct, at Γ.", "Band gap in r²SCAN+rVV10 itself, by our DFT code in the ground state: 1.40 eV, direct, at Γ."]}, "run_times": {"this_calculation": ["VASP, LAK ground state and band-edge search (56 atoms, 6 k-points): 75 min on 60 vCPUs (AMD EPYC)."]}}